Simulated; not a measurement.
{"formula": "Fe4CoRh3", "space_group": "P4/mmm", "property": "relaxed structure and formation energy", "method": {"name": "r²SCAN", "program": "dft", "known_error": "On magnetic metals in our tests, it missed measured formation enthalpies by 0.08 eV per atom and volumes by 2% on average. Its competing phases and elements may have used any of our builds. Put on one zero, their energies agreed within 0.13 meV per atom in nine of ten, but about one magnetic run in fifty ended in another state."}, "notes": ["A learned potential took the relaxation's first steps, and DFT finished it. No distortion of lower symmetry was looked for, except any that an order of spins or orbitals brings, so the crystal may be unstable against one.", "The hull is built from a list of measured and predicted phases of these elements, in the same method. Most of those were relaxed by a learned potential and then loosely by DFT, which in a few left the potential's cell as it was.", "In our tests the cohesive energies of 22 transition metals missed by 0.4 eV per atom on average, and a compound carries its elements' errors in proportion.", "The states at the Fermi level are averaged over about 0.1 eV.", "A label such as Fe1 counts that element's sites, in the structure's order.", "The formation energy is relative to ferromagnetic bcc Fe, ferromagnetic fcc Co (lower in r²SCAN than its usual form) and fcc Rh.", "Our list of phases has no other structure of this formula, so none was compared.", "r²SCAN puts the magnetic metals Cr, Fe and Co too low in energy beside many of their compounds, so one that has been made can seem unstable, most of all where that element is among its competing phases. In our tests, the formation energies of CoSb, Co₂P, Zr₂Co, HfCo₂, FeGe, FeSi and Cr₃Si lay about 0.1 to 0.2 eV per atom above measured ones, but those of Pt's alloys with Cr or Fe (CrPt₃, FePt, FePt₃ and Fe₃Pt) lay about as far below.", "The calculation leaves out spin–orbit coupling, which is strong on Rh, and can change or remove the moments, and with them the order and any gap.", "r²SCAN can give a metal moments that are too large, or that the real one lacks, and can choose the wrong order."], "values": {"formation_energy_eV_per_atom": -0.221, "energy_above_hull_meV_per_atom": 10, "cohesive_energy_eV_per_atom": 5.19, "band_gap_eV": 0.0, "states_at_fermi_level_per_eV_per_atom": 0.78, "unenhanced_sommerfeld_coefficient_mJ_per_K2_per_mol_of_atoms": 1.83, "density_g_per_cm3": 9.5, "volume_Å3_per_atom": 12.91, "magnetic_order": "ferromagnetic", "kind_of_order_is_decided_in_this_method": true, "net_moment_μB_per_formula_unit": 17.97, "dimensions_of_bonding": 3, "is_polar": false, "nearest_neighbours_Å": {"Fe–Co": 2.49, "Fe–Rh": 2.58}, "neighbours": {"Fe1": "4 Co at 2.49 Å, 4 Rh at 2.59 Å and 5 Fe (1 at 2.70 and 4 at 2.95 Å)", "Fe2": "8 Rh (4 at 2.58 and 4 at 2.59 Å) and 4 Fe at 2.95 Å", "Co": "8 Fe at 2.49 Å and 2 Rh at 2.89 Å", "Rh1": "8 Fe at 2.59 Å and 6 Rh (4 at 2.95 and 2 at 3.04 Å)", "Rh2": "8 Fe (4 at 2.58 and 4 at 2.59 Å), 1 Co at 2.89 Å and 5 Rh (4 at 2.95 and 1 at 3.04 Å)"}, "shortest_distances_of_other_pairs_Å": {"Co–Co": 2.95}, "lowest_mixture_of_other_formulas": [{"formula": "FeRh", "space_group": "Pm-3m", "share_of_atoms": 0.75, "formation_energy_eV_per_atom": -0.235, "structure_is_from": "the Materials Project"}, {"formula": "FeCo", "space_group": "Pm-3m", "share_of_atoms": 0.25, "formation_energy_eV_per_atom": -0.219, "structure_is_from": "the Materials Project"}], "energy_above_that_mixture_meV_per_atom": 10}, "structure": {"cell": {"a": 2.952, "c": 11.85}, "sites": [["Fe", "2g", 0, 0, 0.1141], ["Fe", "2g", 0, 0, 0.3712], ["Co", "1c", 0.5, 0.5, 0], ["Rh", "1d", 0.5, 0.5, 0.5], ["Rh", "2h", 0.5, 0.5, 0.2437]], "relaxed_in": "r²SCAN", "before_relaxation": {"source": "a calculated one from the Alexandria database", "space_group": "P4/mmm", "cell": {"a": 2.975, "c": 11.794}, "sites": [["Fe", "2g", 0, 0, 0.1133], ["Fe", "2g", 0, 0, 0.3701], ["Co", "1c", 0.5, 0.5, 0], ["Rh", "1d", 0.5, 0.5, 0.5], ["Rh", "2h", 0.5, 0.5, 0.2412]]}}, "run_times": {"relaxation_and_ground_state": ["The learned potential PET-OMat, first guess at the structure, which DFT may not use (8 atoms): 10 s on 4 vCPUs (AMD EPYC).", "r²SCAN single point, 25 runs: from 9 s (8 atoms, 98 k-points, spin-polarised) to 59 s (16 atoms, 144 k-points, spin-polarised, light settings) on 4 vCPUs (AMD EPYC), summing to 13 min.", "r²SCAN single point, 6 runs (16 atoms, spin-polarised): from 14 s (144 k-points, light settings) to 28 s (576 k-points) on 16 vCPUs (AMD EPYC), summing to 2.0 min.", "r²SCAN relaxation, 4 runs (spin-polarised): from 13 s (8 atoms, 392 k-points, 5 steps) to 57 s (16 atoms, 200 k-points, 7 steps) on 16 vCPUs (AMD EPYC), summing to 2.0 min.", "r²SCAN single point with band energies (8 atoms, 864 k-points, bands at 207 k-points, spin-polarised): 22 s on 16 vCPUs (AMD EPYC).", "Together these used 2.1 vCPU-hours."]}}